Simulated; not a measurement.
{"material": "amorphous SiO₂/largely crystalline HfO₂ with an oxide layer of 75% Ge and 25% Zr", "family": "dipole layers between amorphous silica and largely crystalline hafnia", "design": {"dopant": "Zr", "codopant": "Ge", "share": 75}, "added_cations_1e14_per_cm2": {"Ge": 5.44, "Zr": 1.81}, "method": "Learned potentials made this structure. NEP89 quenched the two films, and PET-MAD relaxed them, and then, with every mass set to 25 u, melted the middle of the stack at 5000 K, held it at 3200 K for 4.5 ps, cooled it to 1400 K in 9 ps and then to 100 K, and relaxed it. r²SCAN at 500 eV (PAW, Γ point, dipole correction) then relaxed it for up to 12 steps, towards 0.12 eV/Å. Atoms tagged 0 stayed where the potentials put them, and those tagged 2 moved as one body. The undoped stacks' and crystalline oxides' values were calculated beforehand in the DFT code, with the same PAW files. A threshold shift is the vacuum step of a blank, which is the same stack with a layer of HfO₂, less this stack's.", "check_against_measurements": "This method missed its check: for six elements, differences between mean shifts were 0.32 V off, where 0.25 was allowed and predicting no change gives 0.44. That supports a large change's direction, and not its size. The other quantities are unchecked. No measured shift was compared for Ge. No measured shift was compared for Zr.", "limits": "There is no silicon channel, gate metal or fixed charge, and the layer was put at the interface by hand. The potentials have no explicit long-range electrostatics. PET-MAD's energies favour large dipoles more than r²SCAN's do, so it probably exaggerates differences between layers. The slab's free faces can set its gap. The melt's height is fixed by an assumed volume for each oxide, which the added thickness mostly repeats.", "note": "This is one small glass. Its step scatters from glass to glass by 0.6 to 1.2 V, depending on the layer, so only the mean of many is a prediction. A state's shares are as the DFT code divides it among the atoms, and another division would give other shares.", "zero_of_the_shifts": "The blank only adds HfO₂ to HfO₂, which should shift nothing, yet its vacuum step lies 0.26 ± 0.05 V from that of the stack with no layer, for an unknown cause. So the zero of these shifts is unsure by about that much, and those from the blank were mostly more negative than the measured ones. This layer's mean shift is negative from the blank and positive from the stack with no layer, so the calculation doesn't show which way it moves a threshold.", "threshold_shift_of_all_cells_V": {"mean": -0.076, "standard_error": 0.07, "cells": 124, "mean_from_the_stack_with_no_layer": 0.179}, "r2SCAN": {"vacuum_step_hafnia_less_silica_eV": -1.006, "slab_gap_eV": 3.485, "highest_filled_state_shares": {"O": 0.95, "Si": 0.0, "Hf": 0.05, "Ge": 0.0, "Zr": 0.0}, "lowest_empty_state_shares": {"O": 0.61, "Si": 0.02, "Hf": 0.07, "Ge": 0.28, "Zr": 0.01}, "threshold_shift_V": -1.38, "largest_force_left_eV_per_angstrom": 0.097, "dopants": {"Ge": {"effective_coordination_number": 3.97, "oxygen_bond_angstrom": 1.754, "share_of_its_oxygens_on_Si": 0.21, "share_of_its_oxygens_on_Hf": 0.42}, "Zr": {"effective_coordination_number": 4.71, "oxygen_bond_angstrom": 2.017, "share_of_its_oxygens_on_Si": 0.3, "share_of_its_oxygens_on_Hf": 0.6}}, "Si_O_Si_bridges": 43, "oxygens_on_one_Si": 10, "O_O_bonds": 0}, "structure_from_the_learned_potentials": {"cell_angstrom": [10.5, 10.5, 29.0], "elements": "O Si Si Si O O O Si O O O Si Si O Si O Si Si Si O Si O O Si O O O Si Si O O O O O Si O O Si O O Si O O O O Si O O Si O O O O Si O Si O O O Si Si O O Si O O O O O O O O Hf O O Hf O O O O Hf O O Hf Hf O Hf O O O Hf O Hf O O O O O Hf O Hf O O O Hf O O Hf O O Hf Hf O O Hf O O O O Hf Hf O O O O Hf O Hf O O Hf O O O Hf O O O Hf O Hf O O Hf O Ge O Zr Zr Ge Ge Ge O O O O Ge O O O O O O O O Ge O O", "tags": "111000111110010001101110010110011100010110000011001010110000011100100001212122111212211222111112212121112212111121222211221111222212112222221121111111111111111111111111", "positions_angstrom": [[6.419, 3.703, 11.629], [3.184, 4.684, 15.124], [4.98, 6.157, 9.331], [1.159, 3.825, 5.877], [6.919, 7.622, 5.893], [6.469, 1.469, 6.114], [10.11, 4.148, 9.829], [9.571, 4.311, 11.37], [1.663, 10.204, 12.554], [9.532, 0.114, 12.632], [8.375, 9.549, 10.48], [8.874, 3.632, 6.202], [10.361, 4.846, 8.378], [7.235, 1.051, 11.584], [3.841, 4.795, 5.681], [1.033, 4.197, 7.464], [7.846, 0.888, 6.792], [7.441, 9.673, 9.163], [4.413, 9.113, 9.771], [4.77, 3.497, 5.282], [6.814, 5.302, 11.662], [0.286, 0.832, 10.516], [2.01, 7.661, 12.11], [8.081, 8.376, 6.776], [1.217, 0.791, 8.114], [8.417, 5.458, 11.425], [1.856, 8.238, 7.294], [8.131, 10.235, 11.916], [0.775, 10.314, 9.333], [8.982, 2.022, 6.496], [10.392, 9.069, 8.746], [8.838, 3.017, 12.096], [4.092, 7.502, 9.643], [5.183, 6.818, 15.306], [2.26, 1.358, 7.011], [3.602, 4.779, 7.28], [3.718, 9.927, 8.504], [0.444, 0.705, 12.144], [2.317, 4.683, 5.088], [0.381, 4.788, 12.188], [7.274, 2.497, 12.301], [7.567, 8.204, 8.336], [1.594, 2.268, 5.862], [10.159, 4.002, 5.251], [4.715, 6.122, 5.359], [6.066, 3.047, 6.165], [2.558, 6.167, 14.593], [5.928, 9.632, 9.693], [0.318, 7.854, 7.77], [0.245, 6.421, 8.544], [1.82, 9.356, 10.099], [8.157, 9.908, 6.235], [4.411, 8.847, 20.021], [4.162, 3.597, 8.222], [0.806, 2.062, 12.934], [5.883, 5.511, 14.603], [7.372, 3.883, 5.641], [3.384, 2.216, 7.823], [7.768, 0.681, 8.377], [3.17, 9.232, 7.128], [5.41, 7.195, 6.369], [4.293, 4.627, 9.524], [6.121, 6.124, 10.473], [2.383, 9.129, 11.586], [5.585, 6.609, 7.884], [2.811, 0.039, 6.235], [2.015, 3.67, 14.741], [9.612, 7.793, 6.649], [8.996, 4.578, 7.525], [4.389, 8.449, 6.437], [5.712, 3.369, 7.737], [3.952, 9.451, 11.311], [4.242, 0.118, 23.483], [7.006, 5.393, 20.29], [5.714, 0.119, 22.098], [3.47, 0.181, 19.804], [2.95, 8.876, 23.855], [8.234, 7.118, 21.904], [10.11, 7.511, 18.935], [9.937, 3.619, 18.041], [8.391, 3.691, 16.481], [8.238, 3.618, 21.905], [9.568, 5.254, 19.936], [4.242, 3.619, 23.486], [6.826, 5.372, 22.389], [4.321, 5.473, 19.991], [0.628, 1.943, 18.652], [5.709, 7.12, 22.096], [0.143, 1.868, 23.906], [0.143, 8.87, 23.908], [5.98, 2.031, 18.493], [3.401, 5.146, 16.641], [8.562, 3.409, 19.833], [6.359, 2.276, 16.404], [1.783, 5.514, 20.2], [2.989, 0.12, 21.897], [5.39, 8.868, 23.911], [1.862, 8.94, 19.953], [9.494, 3.618, 23.486], [4.773, 3.642, 18.328], [1.576, 5.373, 22.384], [1.955, 1.796, 20.211], [2.411, 0.566, 18.004], [6.02, 10.102, 15.149], [1.579, 1.871, 22.382], [0.458, 7.122, 22.093], [9.755, 2.986, 15.195], [6.829, 1.869, 22.391], [7.285, 3.976, 18.215], [7.819, 7.785, 15.426], [8.38, 6.985, 19.845], [0.504, 5.361, 18.544], [5.714, 3.62, 22.099], [3.976, 1.29, 15.34], [1.578, 8.871, 22.381], [0.463, 0.121, 22.092], [0.141, 5.37, 23.908], [5.388, 5.37, 23.912], [8.37, 1.808, 17.664], [3.284, 3.626, 19.793], [9.492, 7.12, 23.485], [8.24, 0.113, 21.905], [2.026, 6.994, 17.986], [10.336, 0.059, 17.949], [7.036, 2.094, 20.177], [0.854, 8.761, 18.077], [2.987, 3.621, 21.902], [9.497, 0.117, 23.485], [8.2, 5.372, 23.859], [8.203, 1.871, 23.86], [3.534, 7.159, 16.342], [2.947, 5.375, 23.855], [4.434, 1.915, 20.011], [8.772, 0.011, 15.363], [6.828, 8.87, 22.389], [2.982, 7.129, 21.899], [0.462, 3.622, 22.093], [2.95, 1.872, 23.854], [4.239, 7.121, 23.484], [5.391, 1.869, 23.911], [3.188, 7.177, 19.796], [1.819, 3.668, 18.403], [8.2, 8.869, 23.862], [5.831, 5.401, 18.635], [7.46, 9.233, 12.993], [5.756, 1.351, 15.093], [4.634, 7.226, 18.071], [1.106, 6.302, 13.173], [6.06, 8.81, 18.642], [2.785, 0.38, 16.248], [9.413, 7.097, 15.721], [8.765, 0.215, 17.116], [9.565, 5.637, 16.7], [7.155, 8.636, 20.262], [7.146, 6.952, 18.253], [0.004, 8.285, 16.357], [0.784, 2.43, 14.63], [5.125, 0.163, 18.323], [7.622, 9.604, 17.714], [6.63, 2.179, 13.78], [9.9, 2.022, 20.112], [1.264, 1.116, 15.705], [7.083, 4.874, 15.48], [2.787, 9.113, 16.292], [10.033, 6.844, 14.099], [7.564, 9.363, 14.732], [4.62, 4.42, 14.418], [6.39, 5.886, 13.108]]}, "structure_after_r2SCAN": {"cell_angstrom": [10.5, 10.5, 29.0], "elements": "O Si Si Si O O O Si O O O Si Si O Si O Si Si Si O Si O O Si O O O Si Si O O O O O Si O O Si O O Si O O O O Si O O Si O O O O Si O Si O O O Si Si O O Si O O O O O O O O Hf O O Hf O O O O Hf O O Hf Hf O Hf O O O Hf O Hf O O O O O Hf O Hf O O O Hf O O Hf O O Hf Hf O O Hf O O O O Hf Hf O O O O Hf O Hf O O Hf O O O Hf O O O Hf O Hf O O Hf O Ge O Zr Zr Ge Ge Ge O O O O Ge O O O O O O O O Ge O O", "tags": "111000111110010001101110010110011100010110000011001010110000011100100001212122111212211222111112212121112212111121222211221111222212112222221121111111111111111111111111", "positions_angstrom": [[6.525, 3.895, 11.704], [3.492, 5.158, 15.021], [4.988, 6.172, 9.333], [1.159, 3.825, 5.877], [6.919, 7.622, 5.893], [6.469, 1.469, 6.114], [10.176, 4.155, 9.823], [9.673, 4.45, 11.347], [1.689, 10.258, 12.544], [9.591, 0.333, 12.606], [8.357, 9.618, 10.525], [8.874, 3.632, 6.202], [10.361, 4.846, 8.378], [7.329, 1.271, 11.486], [3.841, 4.795, 5.681], [1.033, 4.197, 7.464], [7.846, 0.888, 6.792], [7.452, 9.679, 9.176], [4.421, 9.118, 9.766], [4.77, 3.497, 5.282], [6.934, 5.483, 11.645], [0.351, 0.894, 10.501], [2.057, 7.69, 12.034], [8.081, 8.376, 6.776], [1.217, 0.791, 8.114], [8.523, 5.602, 11.322], [1.856, 8.238, 7.294], [8.178, 10.446, 11.903], [0.774, 10.328, 9.333], [8.982, 2.022, 6.496], [10.392, 9.069, 8.746], [8.969, 3.176, 12.1], [4.087, 7.509, 9.647], [5.557, 7.12, 15.383], [2.26, 1.358, 7.011], [3.602, 4.779, 7.28], [3.718, 9.927, 8.504], [0.54, 0.837, 12.13], [2.317, 4.683, 5.088], [0.472, 4.919, 12.158], [7.417, 2.676, 12.287], [7.567, 8.204, 8.336], [1.594, 2.268, 5.862], [10.159, 4.002, 5.251], [4.715, 6.122, 5.359], [6.066, 3.047, 6.165], [3.024, 6.655, 14.442], [5.935, 9.63, 9.683], [0.318, 7.854, 7.77], [0.245, 6.421, 8.544], [1.826, 9.381, 10.089], [8.157, 9.908, 6.235], [4.872, 9.39, 19.999], [4.162, 3.597, 8.222], [1.02, 2.204, 12.859], [6.228, 5.846, 14.608], [7.372, 3.883, 5.641], [3.384, 2.216, 7.823], [7.768, 0.681, 8.377], [3.17, 9.232, 7.128], [5.41, 7.195, 6.369], [4.315, 4.634, 9.523], [6.151, 6.202, 10.45], [2.4, 9.179, 11.573], [5.585, 6.609, 7.884], [2.811, 0.039, 6.235], [2.258, 4.269, 14.365], [9.612, 7.793, 6.649], [8.996, 4.578, 7.525], [4.389, 8.449, 6.437], [5.712, 3.369, 7.737], [3.967, 9.5, 11.294], [4.726, 0.707, 23.47], [7.487, 5.964, 20.279], [6.199, 0.708, 22.085], [3.934, 0.734, 19.785], [3.434, 9.464, 23.842], [8.719, 7.706, 21.891], [10.548, 8.109, 18.932], [10.399, 4.114, 18.014], [8.87, 4.234, 16.471], [8.722, 4.207, 21.892], [10.026, 5.82, 19.892], [4.727, 4.207, 23.473], [7.311, 5.96, 22.376], [4.793, 6.06, 20.008], [1.093, 2.482, 18.655], [6.194, 7.708, 22.083], [0.628, 2.457, 23.893], [0.627, 9.458, 23.895], [6.398, 2.614, 18.484], [3.484, 5.591, 16.566], [9.022, 3.974, 19.822], [6.546, 2.757, 16.414], [2.247, 6.099, 20.192], [3.473, 0.708, 21.884], [5.874, 9.456, 23.898], [2.334, 9.53, 19.882], [9.979, 4.207, 23.473], [5.198, 4.257, 18.309], [2.06, 5.962, 22.371], [2.424, 2.34, 20.203], [2.861, 1.139, 17.961], [6.363, 10.469, 15.42], [2.064, 2.459, 22.37], [0.943, 7.71, 22.08], [10.146, 3.526, 15.089], [7.314, 2.457, 22.378], [7.729, 4.526, 18.184], [8.216, 8.201, 15.409], [8.836, 7.572, 19.829], [0.967, 5.894, 18.531], [6.199, 4.208, 22.086], [4.27, 1.654, 15.185], [2.063, 9.46, 22.368], [0.948, 0.709, 22.079], [0.625, 5.959, 23.896], [5.872, 5.959, 23.899], [8.714, 2.349, 17.532], [3.753, 4.209, 19.795], [9.976, 7.708, 23.472], [8.725, 0.701, 21.892], [2.432, 7.517, 17.972], [10.771, 0.627, 17.862], [7.496, 2.687, 20.159], [1.284, 9.314, 18.024], [3.471, 4.21, 21.889], [9.981, 0.705, 23.472], [8.685, 5.96, 23.846], [8.688, 2.46, 23.847], [3.863, 7.588, 16.317], [3.431, 5.964, 23.842], [4.887, 2.494, 19.987], [9.122, 0.465, 15.313], [7.312, 9.458, 22.376], [3.467, 7.717, 21.886], [0.946, 4.21, 22.08], [3.435, 2.46, 23.841], [4.724, 7.71, 23.471], [5.875, 2.457, 23.898], [3.634, 7.74, 19.773], [2.255, 4.219, 18.458], [8.685, 9.457, 23.849], [6.297, 5.974, 18.649], [7.492, 9.607, 13.103], [6.046, 1.702, 15.179], [5.028, 7.737, 18.019], [1.376, 6.31, 13.207], [6.501, 9.362, 18.608], [3.111, 0.853, 16.21], [9.816, 7.57, 15.735], [9.18, 0.751, 17.06], [9.965, 6.144, 16.765], [7.605, 9.211, 20.234], [7.591, 7.513, 18.24], [0.406, 8.771, 16.32], [1.102, 2.866, 14.464], [5.573, 0.719, 18.34], [8.106, 10.103, 17.703], [6.92, 2.317, 13.789], [10.338, 2.562, 20.088], [1.644, 1.718, 15.687], [7.511, 5.258, 15.385], [3.086, 9.585, 16.325], [10.423, 7.051, 14.177], [7.872, 9.796, 14.807], [4.966, 4.738, 14.508], [6.599, 6.186, 13.063]]}, "run_times": ["melt and quench of 2 cells with the learned potential PET-MAD, 64 runs (168 atoms): 2,061 to 5,232 s each on 4 vCPUs (AMD EPYC, Intel Xeon).", "r²SCAN relaxation, 128 runs (168 atoms): 105 to 713 s each on 16 vCPUs (AMD EPYC, Intel Xeon).", "HSE06 single point, 3 runs (168 atoms): 410 to 518 s each on 16 vCPUs (AMD EPYC)."]}